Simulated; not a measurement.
{"formula": "La2MnRhO6", "space_group": "C2/m", "property": "orbital make-up of the electronic states", "method": {"name": "r²SCAN+U (U = 1.7 eV on Mn), with Löwdin's projections of the states", "program": "our DFT code", "known_error": "In our tests on eleven compounds of Cr to Ni, VASP's U, which acts on other orbitals than our DFT code's, gave the d states 1 to 9 points more of the valence edge, in one made the lowest empty state another band's, and moved the d states' centre up by up to 0.4 eV and the anion's p down by up to 0.6 in the five where those were compared, while another choice of orbitals often changes a share by 10 to 60% of itself."}, "notes": ["Our DFT code projects the states on free atoms' orbitals, made orthogonal by Löwdin's method, and our own script averages over energy, so counts and shares are approximate.", "A shell's centre is the mean energy of the middle 80% of its filled states, over all its element's atoms, and its marks are the means around their 10% and 90% points. Its count includes its share of the bonds, so a formally empty shell has one too.", "What a shell has below the lowest energy that is counted, as in the 2s bands of N, O and F, is left out, so its count can be short.", "Energies are from the valence-band top, and states are counted down to −12 eV. A shell may have gaps between its marks, so its centre is a mean and needn't be a level. Weight in a distant band can pull a mark far out, and the centre too.", "The U lowers the filled states of the shell that it acts on and raises the empty ones, so these figures depend on its size.", "The shares of the highest filled and the lowest empty state are means over any states that are degenerate with them. Those within 0.3 eV can differ, since a flatter band nearby can outweigh that state.", "The rest of the states lies in shells that aren't named, such as most elements' outer s, or in no orbital, as between the atoms. Most metals' empty p shells aren't projected on, so their neighbours' counts and shares take in part of that weight.", "The d shell of La is wide enough to take in part of the neighbours' states, so its weight in the filled states can be too high.", "The f shell of La is empty in the free atom, so its count is mixed in from other states, and its weight in the filled states depends much on the projection.", "The remaining notes are on the crystal's structure and ground state.", "In our tests on oxides, the gap in r²SCAN with a U missed measured ones by 0.5 eV on average, and was about as often too wide as too narrow.", "r²SCAN+U can choose the wrong magnetic order, or give one to a crystal that really has none."], "caution": "The crystal's structure or ground state is in some doubt; see the notes after the results.", "values": {"filled_shells": {"La 5d": {"electrons_per_atom": 1.1, "centre_eV": -4.03, "lower_mark_eV": -5.9, "upper_mark_eV": -1.5}, "La 4f": {"electrons_per_atom": 0.2, "centre_eV": -3.04, "lower_mark_eV": -5.2, "upper_mark_eV": -0.9}, "Mn 3d": {"electrons_per_atom": 4.9, "centre_eV": -4.14, "lower_mark_eV": -6.2, "upper_mark_eV": -1.3}, "Rh 4d": {"electrons_per_atom": 7.3, "centre_eV": -2.53, "lower_mark_eV": -5.9, "upper_mark_eV": -0.3}, "O 2p": {"electrons_per_atom": 4.9, "centre_eV": -3.73, "lower_mark_eV": -6.0, "upper_mark_eV": -1.6}}, "shares_within_0.3_eV_of_the_valence_band_top_percent": {"Rh 4d": 44, "O 2p": 37, "Mn 3d": 12, "La 5d": 3, "La 4f": 1, "the rest": 3}, "shares_within_0.3_eV_of_the_conduction_band_bottom_percent": {"Mn 3d": 33, "Rh 4d": 31, "O 2p": 26, "La 5d": 1, "La 4f": 1, "the rest": 8}, "shares_of_the_highest_filled_state_percent": {"O 2p": 41, "Rh 4d": 33, "Mn 3d": 19, "La 5d": 3, "La 4f": 1, "the rest": 3}, "shares_of_the_lowest_empty_state_percent": {"Rh 4d": 38, "Mn 3d": 28, "O 2p": 26, "La 5d": 1, "La 4f": 1, "the rest": 7}}, "structure": {"cell": {"a": 9.762, "b": 5.416, "c": 5.552, "beta": 122.83}, "sites": [["La", "4i", 0.2519, 0, 0.761], ["Mn", "2a", 0, 0, 0], ["Rh", "2d", 0, 0.5, 0.5], ["O", "4i", 0.2546, 0, 0.3406], ["O", "8j", 0.053, 0.2471, 0.8118]], "relaxed_in": "r²SCAN+U (U = 1.7 eV on Mn)", "starting_structure": "a calculated one from the Alexandria database"}, "ground_state": {"method": "r²SCAN+U", "program": "our DFT code", "energy_above_hull_meV_per_atom": 20, "magnetic_order": "antiferromagnetic"}, "notes_on_the_results": {"notes": ["The remaining notes are on the crystal's structure and ground state.", "Another structure of this formula, one from the Materials Project in space group P2_1/c, lies 6 meV per atom below the crystal.", "The electrons with a U may settle in several states, and this is the lowest that a search found in this cell."]}, "run_times": {"this_property": ["Our DFT code, r²SCAN+U single point with density of states (20 atoms, 144 k-points, 700-point k-mesh for the density of states, spin-polarised): 1.8 min on 16 vCPUs (AMD EPYC)."]}}